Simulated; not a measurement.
{"formula": "WIr2Al8", "space_group": "Immm", "property": "electric field gradients and quadrupole couplings", "method": {"name": "r²SCAN", "program": "dft", "known_error": "These runs use the DFT code's usual PAW data, as the ground state did."}, "notes": ["The gradients are for atoms at rest. Vzz is the tensor's principal value of largest size. A coupling is the size of eQVzz/h, for the isotope's tabulated quadrupole moment Q (Stone, IAEA, INDC(NDS)-0833, 2021). A site's number counts its element's sites in the structure's order.", "Spin–orbit coupling is left out, which can move the gradients at and beside W and Ir. In our tests it moved some heavy elements' by next to nothing, and Bi's in Bi₂Se₃ by over half.", "We haven't compared a gradient at W with measurement, so the known error doesn't cover it.", "The gradients are those of the magnetic state, whose order, uneven filling of the orbitals or slight distortion can give a site a gradient or an asymmetry that the structure's symmetry forbids. Where it makes a site's atoms differ, the largest is given. An NQR line leaves out the hyperfine field of that order, which would split it.", "The remaining notes are on the crystal's structure and ground state.", "The magnetic orders were compared without spin–orbit coupling, which is strong on W, and can change which is lowest.", "r²SCAN can give a metal moments that are too large, or that the real one lacks, and can choose the wrong order."], "caution": "Some of these results are doubtful; see the notes after them.", "structure": {"cell": {"a": 4.047, "b": 7.413, "c": 11.056}, "sites": [["W", "2a", 0, 0, 0], ["Ir", "4i", 0, 0, 0.2999], ["Al", "4h", 0, 0.1896, 0.5], ["Al", "4j", 0.5, 0, 0.1507], ["Al", "8l", 0, 0.2802, 0.1595]], "relaxed_in": "r²SCAN", "starting_structure": "a calculated one from the Alexandria database"}, "values": {"sites": {"W": {"Vzz_1e21_V_per_m2": -11.2, "asymmetry": 0.18}, "Ir": {"Vzz_1e21_V_per_m2": 16.3, "asymmetry": 0.98, "isotope": "191Ir", "quadrupole_coupling_size_MHz": 322, "highest_NQR_line_MHz": 185}, "Al1": {"Vzz_1e21_V_per_m2": -2.07, "asymmetry": 0.58, "isotope": "27Al", "quadrupole_coupling_size_MHz": 7.36, "highest_NQR_line_MHz": 2.09}, "Al2": {"Vzz_1e21_V_per_m2": 5.08, "asymmetry": 0.37, "isotope": "27Al", "quadrupole_coupling_size_MHz": 18.0, "highest_NQR_line_MHz": 5.26}, "Al3": {"Vzz_1e21_V_per_m2": 1.78, "asymmetry": 0.88, "isotope": "27Al", "quadrupole_coupling_size_MHz": 6.3, "highest_NQR_line_MHz": 1.7}}}, "ground_state": {"method": "r²SCAN", "program": "dft", "energy_above_hull_meV_per_atom": 17, "magnetic_order": "antiferromagnetic", "kind_of_order_is_decided_in_this_method": false}, "notes_on_the_results": {"notes": ["By Löwdin's projections in the DFT code, Ir's d orbitals hold 8.19 electrons, and dxy + dx²−y² − (dxz + dyz)/2 − dz² is +0.07, with z along the axis of Vzz. These counts move charge from anions to cations, so they compare only between sites with like neighbours, and to about 0.03 electron. A positive imbalance makes Vzz more positive, but uneven p orbitals, which aren't counted, often outweigh it.", "The gradient at Ir is less sure than the known error says.", "At W, Al1, Al2 and Al3, a coarser mesh of k-points may change the gradient by up to a quarter, or by 0.04 × 10²¹ V/m² where it is small.", "Where the asymmetry is near 1, Vzz's sign and axis say little.", "The remaining notes are on the crystal's structure and ground state.", "The magnetic order is undecided, since the lowest states are too close to rank with confidence."]}, "run_times": {"this_property": ["r²SCAN single point with electric field gradients (22 atoms, 576 k-points, spin-polarised): 57 s on 16 vCPUs (Intel Xeon).", "r²SCAN single point with electric field gradients on a coarser k-mesh as a check (22 atoms, 288 k-points, spin-polarised): 28 s on 16 vCPUs (Intel Xeon).", "r²SCAN single point (22 atoms, 288 k-points, spin-polarised): 45 s on 16 vCPUs (AMD EPYC).", "Together these used 35 vCPU-minutes."]}}